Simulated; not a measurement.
{"formula": "Dy3Ni6Al2", "space_group": "Im-3m", "property": "pair of antisites", "of": {"defect": "Al and Ni on each other's sites", "charge": 0}, "method": {"name": "r²SCAN supercell, relaxed in a fixed cell", "program": "our DFT code", "known_error": "It wasn't checked against measurement; in our tests larger cells changed it by up to 0.52 eV, and may change it by more where the two atoms aren't neighbours or leave their sites."}, "notes": ["Two nearby atoms of unlike elements, from among Al, Dy and Ni, were exchanged in a supercell of 88 atoms that repeats every 12.5 Å, and all atoms were relaxed in the fixed cell.", "The remaining notes are on the crystal's structure and ground state.", "Dy is calculated as trivalent, with its 4f electrons held in the core, so their moment and levels are left out. Its PAW file is pslibrary's, regenerated with an added f projector that was set by agreement with VASP."], "structure": {"cell": {"a": 8.849}, "sites": [["Dy", "12e", 0.2942, 0, 0], ["Ni", "24h", 0, 0.334, 0.334], ["Al", "8c", 0.25, 0.25, 0.25]], "relaxed_in": "r²SCAN", "starting_structure": "a measured one from the Crystallography Open Database"}, "values": {"energy_to_exchange_two_nearby_atoms_eV": 1.12}, "ground_state": {"method": "r²SCAN", "program": "our DFT code", "energy_above_hull_meV_per_atom": 0, "magnetic_order_without_4f_moments": "none"}, "notes_on_the_results": {"notes": ["The cheapest pair that stays exchanged is Al–Ni (2.45 Å), whose exchange takes 1.12 eV.", "The mean distance to the atoms that were nearest to each site goes from 2.45 to 2.44 Å with Ni on Al's site (1 Al and 5 Ni) and from 2.52 to 2.55 Å with Al on Ni's site (5 Ni and 1 Al, which end at 2.41 to 2.62 Å).", "A learned potential (PET-OMat) gave DFT its first guesses, and found no other low minimum by pushing the atoms around this pair, leaving aside any in which it goes back. Also relaxed: Dy–Ni (4.80 Å), 3.26 eV higher; Dy–Ni (4.42 Å), 3.34 eV higher; Dy–Ni (4.92 Å), 3.36 eV higher. Part of that comparison is only on the relaxation's coarser k-points. Dy–Ni (2.98 Å) and Dy–Ni (2.76 Å) don't count, since on relaxing one of the two atoms goes back to its own site. A further pair was relaxed only with that potential, which puts Al–Dy (3.15 Å) higher, though it can misrank them."]}, "run_times": {"this_property": ["The learned potential PET-OMat, relaxations of a supercell with an antisite pair, 2 runs (88 atoms): 50 s (4 defect positions) and 73 s (3 defect positions) on 16 vCPUs.", "Our DFT code, r²SCAN relaxation in a fixed cell, 8 runs (88 atoms, 16 k-points): from 54 s (4 steps) to 19 min (21 steps) on 16 vCPUs, summing to 31 min.", "Our DFT code, r²SCAN single point, 16 runs: from 9 s (22 atoms, 500 k-points) to 13 min (88 atoms, 16 k-points, spin-polarised) on 16 vCPUs, summing to 92 min.", "Our DFT code, r²SCAN single point (22 atoms, 4×4×4 k-mesh): 7 s on 4 vCPUs (AMD EPYC).", "Together these used 33 vCPU-hours.", "Its runs, timed or not, include those on the perfect crystal."]}}